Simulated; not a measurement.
{"formula": "ScSiSe3", "space_group": "R-3", "property": "point defect", "of": {"defect": "Br on Se's site"}, "method": {"name": "DD-RSH-CAM supercell at one k-point, with the atoms held where r²SCAN+rVV10 left them after a search in PBEsol, and corrected for its size", "program": "VASP 6.6.1, with our DFT code for the band gap and the permittivities, and pydefect 0.10.1 for the correction", "known_error": "Seventeen donors' levels were 0.19 eV from measured ones on average, but the six deeper than 0.1 eV were 0.4 off and the worst 1.7."}, "notes": ["Charges from +1 to −1 were calculated, in a supercell of 50 atoms whose images lie 10.0 Å apart. There, at one mean-value k-point, away from Γ, VASP relaxed ten defect structures with PBEsol, and then, with r²SCAN+rVV10, the best at each charge that the defect held. A relaxation stops, often at its first step in the second functional, once it is predicted to gain under 4 meV more in the first or 8 meV in the second, and that gain is counted. One that runs out of steps may have up to 50 meV left. The size correction (after Kumagai and Oba) uses a static permittivity of 5.7 to 14.7 by axis.", "Only the nearest neighbours are listed, so longer bonds may be left out.", "A shallow level's depth isn't the hybrid's own, since the model takes its mass and permittivity from the study in r²SCAN.", "The remaining notes are on the crystal's structure and ground state.", "The gap in r²SCAN+rVV10 is typically 20 to 30% too narrow, by our tests."], "caution": "Some of these results are doubtful; see the notes after them.", "values": {"host_band_gap_eV": 2.37, "stable_charges": [1, 0], "transition_levels": [{"charges": "+1/0", "above_valence_band_eV": 2.26, "below_conduction_band_eV": 0.11, "kind": "shallow donor"}]}, "structure": {"cell": {"a": 6.492, "c": 19.977}, "sites": [["Sc", "6c", 0, 0, 0.1664], ["Si", "6c", 0, 0, 0.4437], ["Se", "18f", -0.0004, 0.34, 0.5857]], "relaxed_in": "r²SCAN+rVV10", "starting_structure": "a guess, made by putting other elements into another crystal's structure, and relaxing or resizing it with learned potentials"}, "ground_state": {"method": "r²SCAN+rVV10", "program": "our DFT code", "energy_above_hull_meV_per_atom": 0, "magnetic_order": "none"}, "notes_on_the_results": {"notes": ["VASP then ran DD-RSH-CAM on two of the defect's structures and on the perfect cell, with the atoms held. Those are the states that were stable in r²SCAN or might become so, and the hybrid hasn't tested any other charge. The valence-band top is the perfect cell's highest level, moved by r²SCAN's step from its k-point to the true top, and the gap of 2.4 eV is DD-RSH-CAM's by our DFT code. DD-RSH-CAM's share of exact exchange falls from 100% at short range to 14% at long range, which is the inverse of the crystal's electronic permittivity, and is half way between at 0.4 Å.", "As the Fermi level rises through the gap, the defect's charge goes from +1 to 0. (+1/0) is shallow: no deeper state of its electron was found, and a hydrogen-like model with a calculated band mass of 0.92 free-electron masses binds it by roughly 0.11 eV. No negative state was found to be stable in the gap.", "Counting from the valence-band top, the study from r²SCAN+rVV10's energies, in HSE06's gap of 2.0 eV, has (+1/0) shallow, about 0.11 eV from the conduction-band bottom by a hydrogen-like model.", "At a charge of +1, it has 1 Si at 2.41 Å and 2 Sc at 2.91 Å, where Se had 1 Si at 2.29 Å and 2 Sc at 2.74 Å.", "In DD-RSH-CAM some of the charge is in a band at a charge of 0, so that state is left out.", "At a charge of −1 the extra electrons spread widely from each of the search's usual starting structures that settled in PBEsol, whose conduction band lies too low. So four distorted starting structures were relaxed again at a k-point where that band lies 0.08 eV higher. The lowest structure that kept those electrons localised gave no such state back at the usual k-point, with its atoms held. A DX centre isn't ruled out.", "These further numbers aren't settled. A state at a charge of 0 isn't counted, since some of the charge is in a band. If it is counted, then by DD-RSH-CAM's own states, at +1 and 0, (+1/0) lies 0.09 eV below the conduction-band bottom. The energy of so spread an electron depends on the cell. At its one k-point, the perfect crystal's lowest empty level lies 0.35 eV above the conduction-band bottom, and the electron gains up to 0.24 eV by exchange with itself."]}, "run_times": {"this_property": ["Our DFT code, r²SCAN DFPT permittivity and Born charges with their ground state (10 atoms, 81 k-points, further k-points of its own for the field's response): 30 s on 16 vCPUs (AMD EPYC).", "Our DFT code, RPA@r²SCAN dielectric matrix at one q-point with its ground state (10 atoms, 4 k-points, 1,014 empty bands, 150 eV screening cutoff): 18 s on 16 vCPUs (AMD EPYC).", "Our DFT code, DD-RSH-CAM single point (10 atoms, 81 k-points): 68 min on 16 vCPUs (AMD EPYC).", "Our DFT code, DD-RSH-CAM's screened stand-in single point with band energies (10 atoms, 81 k-points, bands at 3 k-points): 58 min on 16 vCPUs (AMD EPYC).", "Our DFT code, r²SCAN single point, 2 runs (10 atoms): 7 s (50 k-points) and 13 s (196 k-points) on 4 vCPUs (AMD EPYC).", "Our DFT code, r²SCAN single point with band energies, 4 runs (10 atoms): from 7 s (98 k-points, bands at 4 k-points) to 16 s (50 k-points, bands at 65 k-points) on 4 vCPUs (AMD EPYC), summing to 48 s.", "Our DFT code, HSE06 single point with band energies (10 atoms, 81 k-points, bands at 3 k-points): 13 min on 16 vCPUs (AMD EPYC).", "Our DFT code, r²SCAN DFPT Γ-point phonons, permittivity and Born charges with their ground state (10 atoms, 81 k-points, further k-points of its own for the field's response): 57 s on 16 vCPUs (AMD EPYC).", "pydefect, finite-size charge corrections, 11 runs: 2 to 4 s each on 4 vCPUs, summing to 32 s.", "Its runs, timed or not, include those on the perfect crystal, and the semilocal search for the defect's structures."]}}